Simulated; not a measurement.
{"formula": "GeSi", "space_group": "F-43m", "property": "point defect", "of": {"defect": "Ga on Ge's site"}, "method": {"name": "HSE06 supercell at one k-point, with the atoms held where r²SCAN left them after a search in PBEsol, and corrected for its size", "program": "VASP 6.6.1, with our DFT code for the band gap and the permittivities, and pydefect 0.10.1 for the correction", "known_error": "Only two deep acceptors' levels were checked, which were 0.06 and 0.13 eV deeper than measured."}, "notes": ["Charges from +1 to −1 were calculated, in a supercell of 54 atoms whose images lie 11.8 Å apart. There, at one mean-value k-point, away from Γ, VASP relaxed eight defect structures with PBEsol, and then, with r²SCAN, the best at each charge that the defect held. A relaxation stops, often at its first step in the second functional, once it is predicted to gain under 4 meV more in the first or 8 meV in the second, and that gain is counted. One that runs out of steps may have up to 50 meV left. The size correction (after Kumagai and Oba) uses a static permittivity of 13.0.", "Only the nearest neighbours are listed, so longer bonds may be left out.", "A shallow level's depth isn't the hybrid's own, since the model takes its mass and permittivity from the study in r²SCAN."], "caution": "Some of these results are doubtful; see the notes after them.", "values": {"host_band_gap_eV": 1.1, "stable_charges": [0, -1], "transition_levels": [{"charges": "0/-1", "above_valence_band_eV": 0.03, "below_conduction_band_eV": 1.07, "kind": "shallow acceptor"}]}, "structure": {"cell": {"a": 5.545}, "sites": [["Ge", "4a", 0, 0, 0], ["Si", "4c", 0.25, 0.25, 0.25]], "relaxed_in": "r²SCAN", "starting_structure": "a calculated one from the Materials Project"}, "ground_state": {"method": "r²SCAN", "program": "our DFT code", "energy_above_hull_meV_per_atom": 13, "magnetic_order": "none"}, "notes_on_the_results": {"notes": ["VASP then ran HSE06 on two of the defect's structures and on the perfect cell, with the atoms held. Those are the states that were stable in r²SCAN or might become so, and the hybrid hasn't tested any other charge. The valence-band top is the perfect cell's highest level, moved by r²SCAN's step from its k-point to the true top, and the gap of 1.1 eV is HSE06's by our DFT code.", "As the Fermi level rises through the gap, the defect's charge goes from 0 to −1. (0/−1) is shallow: no deeper state of its hole was found, and a hydrogen-like model with a calculated band mass of 0.4 free-electron masses binds it by roughly 0.032 eV. No positive state was found to be stable in the gap.", "Counting from the valence-band top, the study from r²SCAN's energies, in the same gap, has (0/−1) shallow, about 0.032 eV from the valence-band top by a hydrogen-like model.", "At a charge of −1, it has 4 Si at 2.38 Å, where Ge had 4 Si at 2.40 Å.", "In HSE06 some of the charge is in a band at a charge of 0, so that state is left out.", "These further numbers aren't settled. A state at a charge of 0 isn't counted, since some of the charge is in a band. If it is counted, then by HSE06's own states, at 0 and −1, (0/−1) lies 0.21 eV above the valence-band top. The energy of so spread a hole depends on the cell. At its one k-point, the perfect crystal's highest filled level lies 0.18 eV below the valence-band top, and the hole gains up to 0.11 eV by exchange with itself.", "Another form of this crystal is 5 meV per atom lower, so this one may be unstable to a distortion that this supercell can't hold.", "The remaining notes are on the crystal's structure and ground state.", "At its size, the gap in r²SCAN is typically 20 to 40% too narrow, by our tests, and can be under half the real one."]}, "run_times": {"this_property": ["Our DFT code, r²SCAN single point (2 atoms, 6×6×6 k-mesh): 2 s on 4 vCPUs (AMD EPYC 9R05).", "Our DFT code, HSE06 single point with band energies (2 atoms, 7×7×7 k-mesh, bands at 2 k-points): 6 s on 16 vCPUs (AMD EPYC).", "Our DFT code, r²SCAN single point with band energies (2 atoms, 432 k-points, bands at 4 k-points): 3 s on 4 vCPUs (Intel Xeon 6975P-C).", "Our DFT code, r²SCAN DFPT Γ-point phonons, permittivity and Born charges with their ground state (2 atoms, 7×7×7 k-mesh, 10×10×10 k-mesh for the density and further k-points of its own for the field's response): 12 s on 4 vCPUs (Intel Xeon 6975P-C).", "pydefect, finite-size charge corrections, 8 runs: 2 to 3 s each on 4 vCPUs (AMD EPYC), summing to 17 s.", "Its runs, timed or not, include those on the perfect crystal, and the semilocal search for the defect's structures."]}}